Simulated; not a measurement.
{"formula": "Ba2NiF6", "space_group": "Cmce", "property": "magnetic ground state among collinear orders", "method": {"name": "r²SCAN+U (U = 2.4 eV on Ni)", "program": "dft", "known_error": "On oxides and halides with a U in our tests, it told rightly whether a magnet has a net moment or is an antiferromagnet in 158 of 184, missed measured ordered moments by 0.3 μB on average, and gave an order to 10 of 11 that really have none. Its competing phases and elements may have used any of our builds. Put on one zero, their energies agreed within 0.13 meV per atom in nine of ten, but about one magnetic run in fifty ended in another state."}, "notes": ["The moments are spins alone, and a site's is that within a sphere whose radius is about 0.4 of its atom's shortest bond.", "A label such as F2 counts that element's sites, in the structure's order.", "In our tests on five chlorides and bromides, the gap in r²SCAN with a U was up to 1.5 eV too narrow. We have tested no fluoride, whose gap may be several eV too narrow."], "caution": "Some of these results are doubtful; see the notes after them.", "structure": {"cell": {"a": 17.427, "b": 6.036, "c": 6.033}, "sites": [["Ba", "8d", 0.3405, 0, 0], ["Ni", "4a", 0, 0, 0], ["F", "8e", 0.25, 0.2463, 0.25], ["F", "16g", 0.0765, 0.1644, 0.8353]], "relaxed_in": "r²SCAN+U (U = 2.4 eV on Ni)", "starting_structure": "a calculated one from the Open Quantum Materials Database"}, "values": {"magnetic_order": "ferromagnetic", "kind_of_order_is_decided_in_this_method": false, "net_moment_μB_per_formula_unit": 2.0, "magnetisation_T": 0.15, "site_moments_μB": {"Ni": 1.71, "F2": 0.03}, "list_of_orders": [{"order": "parallel spins", "energy_meV_per_magnetic_atom": 0}, {"order": "spins opposed in none of the Ni–Ni pairs at 4.27 Å, none at 6.03 Å and all at 9.22 Å", "energy_meV_per_magnetic_atom": 0.0}, {"order": "spins opposed in half of the Ni–Ni pairs at 4.27 Å, all at 6.03 Å and half at 9.22 Å", "energy_meV_per_magnetic_atom": 0.5}, {"order": "spins opposed in half of the Ni–Ni pairs at 4.27 Å, half at 6.03 Å and half at 9.22 Å", "energy_meV_per_magnetic_atom": 0.5}, {"order": "spins opposed in all of the Ni–Ni pairs at 4.27 Å, none at 6.03 Å and all at 9.22 Å", "energy_meV_per_magnetic_atom": 1.1}]}, "measured": ["Measured on Ba2NiF6 (tetragonal, I4/mmm): ordered moment 1.9 μB (for Ni, 4.2 K)."], "ground_state": {"method": "r²SCAN+U", "program": "dft", "energy_above_hull_meV_per_atom": 113}, "notes_on_the_results": {"notes": ["By their coarse meshes of k-points, the list's energies can be several meV off.", "The crystal lies 113 meV per atom above another structure of this formula, one from our own calculations in space group P-3m1.", "Another structure of this formula, one from the Materials Project in space group I4/mmm, lies 107 meV per atom below the crystal.", "The magnetic order is undecided, since the lowest states are too close to rank with confidence. One of them has opposed spins and no net moment, and the values are for another.", "This is the lowest state found from nine collinear starts. The list's distances and energies, per Ni, are from rougher runs with fewer k-points, on the structure relaxed from parallel spins. With the full k-points, and relaxed only where that promised a gain, the best other state lies within 0.1 meV per Ni of it. In the rougher runs, an opposed order at +0.5 meV per Ni has a gap in r²SCAN+U that is 0.12 eV wider than parallel spins'. The list leaves out further states, from +0.5 up.", "The electrons with a U may settle in several states, and this is the lowest that a search found in this cell."]}}